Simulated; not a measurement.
{"formula": "MnAlO4", "space_group": "I4_1md", "property": "orbital make-up of the electronic states", "method": {"name": "r²SCAN+U (U = 1.7 eV on Mn), with Löwdin's projections of the states", "program": "our DFT code", "known_error": "In our tests on eleven compounds of Cr to Ni, VASP's U, which acts on other orbitals than our DFT code's, gave the d states 1 to 9 points more of the valence edge, in one made the lowest empty state another band's, and moved the d states' centre up by up to 0.4 eV and the anion's p down by up to 0.6 in the five where those were compared, while another choice of orbitals often changes a share by 10 to 60% of itself."}, "notes": ["Our DFT code projects the states on free atoms' orbitals, made orthogonal by Löwdin's method, and our own script averages over energy, so counts and shares are approximate.", "A shell's centre is the mean energy of the middle 80% of its filled states, over all its element's atoms, and its marks are the means around their 10% and 90% points. Its count includes its share of the bonds, so a formally empty shell has one too.", "What a shell has below the lowest energy that is counted, as in the 2s bands of N, O and F, is left out, so its count can be short.", "Energies are from the Fermi level, and states are counted down to −12 eV. A shell may have gaps between its marks, so its centre is a mean and needn't be a level. Weight in a distant band can pull a mark far out, and the centre too.", "The U lowers the filled states of the shell that it acts on and raises the empty ones, so these figures depend on its size.", "Densities of states are of both spins, and are converged to about 5%, except beside narrow peaks and in dips. Those at the Fermi level are averaged over about 0.1 eV, so beside a steep edge they take in its tail.", "The rest of the states lies in shells that aren't named, such as most elements' outer s, or in no orbital, as between the atoms. Most metals' empty p shells aren't projected on, so their neighbours' counts and shares take in part of that weight.", "The remaining notes are on the crystal's structure and ground state.", "r²SCAN+U can choose the wrong magnetic order, or give one to a crystal that really has none."], "caution": "The crystal's structure or ground state is in some doubt; see the notes after the results.", "structure": {"cell": {"a": 6.2, "c": 5.708}, "sites": [["Mn", "4a", 0, 0, 0], ["Al", "4a", 0, 0, 0.4919], ["O", "8b", 0, 0.302, 0.4935], ["O", "8b", 0, 0.3046, 0.9942]], "relaxed_in": "r²SCAN+U (U = 1.7 eV on Mn)", "starting_structure": "a calculated one from the Alexandria database"}, "values": {"filled_shells": {"Mn 3d": {"electrons_per_atom": 4.7, "centre_eV": -4.3, "lower_mark_eV": -6.3, "upper_mark_eV": -1.8}, "Al 3p": {"electrons_per_atom": 0.6, "centre_eV": -4.36, "lower_mark_eV": -6.3, "upper_mark_eV": -2.0}, "O 2p": {"electrons_per_atom": 4.9, "centre_eV": -3.1, "lower_mark_eV": -5.9, "upper_mark_eV": -0.8}}, "states_at_the_fermi_level_per_eV_per_atom": 0.32, "mean_states_per_eV_per_atom_in_ranges_from_the_fermi_level": {"−1.5 to 0 eV": 0.51, "−0.3 to 0 eV": 0.43, "0 to 0.3 eV": 0.44, "0 to 1.5 eV": 0.11}, "shares_at_the_fermi_level_percent": {"O 2p": 89, "Mn 3d": 9, "the rest": 1}, "states_at_the_fermi_level_per_eV_per_atom_of_its_element": {"Mn 3d": 0.17, "Al 3p": 0.007, "O 2p": 0.42}}, "ground_state": {"method": "r²SCAN+U", "program": "our DFT code", "energy_above_hull_meV_per_atom": 125, "magnetic_order": "ferromagnetic"}, "notes_on_the_results": {"notes": ["Within 1.5 eV of the Fermi level the density of states, per eV and atom and averaged over about 0.1 eV, is highest (0.69) at −1.15 eV. Unaveraged, it is under 0.002, as in a gap or a very light band, from about +0.82 to +1.67 eV.", "The remaining notes are on the crystal's structure and ground state.", "The electrons with a U may settle in several states, and this is the lowest that a search found in this cell.", "The crystal comes out as a metal with its U, which suits insulators: a U favours moments, and an order of charges or orbitals that would open a gap can be missed."]}, "run_times": {"this_property": ["Our DFT code, r²SCAN+U single point with density of states (12 atoms, 9×9×9 k-mesh, 16×16×16 k-mesh for the density of states, spin-polarised): 59 s on 16 vCPUs (AMD EPYC)."]}}